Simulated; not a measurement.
{"material": "amorphous C₇₀Si₁₉H₁₁ at 2.460 g/cm³", "nominal_atomic_percent": {"C": 70.0, "H": 11.0, "Si": 19.0}, "how_its_cells_were_made": "Learned potentials (NEPs) cooled 6 melts of about 109 atoms (starting temperature 4000 K) at 35 to 140 K/ps, at the stated density. Of several coolings of each, the amorphous one of lowest energy was annealed by the learned potential PET-MAD. The amorphous ones were 5 from NEP89. VASP, in r²SCAN+rVV10 without spin, then relaxed each glass's atoms at 0 K. Springs hindered gas molecules from forming while it was hot. The density is an input. So fast a quench leaves far more dangling bonds than a real film has, and the composition may really crystallise or unmix.", "remarks": ["Some of these results are doubtful; see the notes after them."], "cells": 5, "density": {"method": "It's an input.", "g_per_cm3": 2.46}, "pressure": {"method": "The static pressure at that density, in r²SCAN+rVV10 by our DFT code.", "known_error": "It was within 1.5 GPa of VASP's in 19 films. It depends on the quench, and isn't a prediction of a deposited film's stress.", "gpa": 3.0}, "thermal_conductivity": {"method": "Calculated by the harmonic theory of Allen and Feldman, in r²SCAN+rVV10 without spin, by our plane-wave PAW DFT code. That relaxed each cell's atoms again at its volume, to 0.003 eV/Å, and found its force constants by perturbation theory, at 500 eV and the k-point (¼, ¼, ¼). They were interpolated to 4×4×4 wavevectors, with the long-ranged forces of the Born charges. Those forces are left out in cells 1, 2, 3 and 4, where the filled and empty levels at that k-point, which may be a defect's, lie within 0.5 eV, and the levels there are smeared by 0.05 eV. A mode's diffusivity sums its couplings to the others by the heat flux, and we gave that sum's delta function a Gaussian's standard deviation of 2.1 to 2.3 meV, which is four spacings of the lower half of the modes. The modes have Bose–Einstein statistics, and the structure is frozen at every temperature. Anharmonicity, the long free paths of sound waves, any electrons' heat and a film's interfaces are left out.", "known_error": "It failed its check, and can read far too low. For 17 films of silicon nitride, silicon and carbon at room temperature, it gave a median 0.7 of the measured value, and 0.4 to 1.0 for eight in ten. It told them apart no better than one constant does. Hydrogenated silicon came out at a third of the measured value, and a bulk diamond-like carbon at under a tenth. Three carbon films read 0.8 to 1.5 at room temperature, and 0.4 to 0.9 at 100 K.", "numerical_tests": "In tests on ten networks' cells, more k-points moved the value at 300 K by 1% or less, and the Born charges' forces by up to 3%. Twice the atoms raised silicon's by 11%. VASP's force constants, with our own sum, agreed within about 1% in one cell.", "cautions": ["Some of these results are doubtful; see the notes after them."], "at_300_k_w_per_m_k": 1.17, "its_standard_error_over_the_cells": 0.04, "by_cell_at_300_k_w_per_m_k": {"1": 1.04, "2": 1.23, "3": 1.13, "4": 1.23, "5": 1.19}, "thermal_diffusivity_at_300_k_mm2_per_s": 0.61, "by_temperature_w_per_m_k": {"100 K": 0.415, "150 K": 0.672, "200 K": 0.879, "250 K": 1.04, "300 K": 1.17, "400 K": 1.34, "500 K": 1.44, "600 K": 1.51}, "notes_on_the_results": {"cautions": ["In every cell, halving or doubling the Gaussian changes the value at 100 K by 14 to 22%."]}}, "minimum_thermal_conductivity": {"method": "Cahill and Pohl's formula, for comparison, with the speeds of sound from Voigt's averages of VASP's r²SCAN+rVV10 elastic constants. For those a learned potential proposed how the ions follow a strain.", "known_error": "For 17 films, the value at 300 K was a median 0.75 of the measured one, and 0.55 to 1.5 for eight in ten. It told them apart no better than one constant does.", "longitudinal_and_transverse_speeds_km_per_s": [10.5, 6.06], "at_300_k_w_per_m_k": 1.7, "at_high_temperature_w_per_m_k": 2.8}, "thermodynamics": {"method": "Our harmonic sums over the same r²SCAN+rVV10 modes of our DFT code, at constant volume.", "known_error": "They weren't checked against measurements. They leave out anharmonicity, expansion, the glass transition and the configurational entropy.", "heat_capacity_j_per_g_k": {"100 K": 0.168, "150 K": 0.328, "200 K": 0.489, "250 K": 0.64, "300 K": 0.777, "400 K": 1.0, "500 K": 1.17, "600 K": 1.3}, "vibrational_entropy_at_300_k_j_per_k_and_mole_of_atoms": 7.56, "zero_point_energy_mev_per_atom": 156.0}, "vibrations": {"method": "Our sums over the same harmonic r²SCAN+rVV10 modes and Allen–Feldman diffusivities of our DFT code, with the cells pooled. A participation ratio is 1 where all atoms share a mode's energy equally.", "known_error": "They weren't checked against measurements. In four cells of various glasses, VASP's wavenumbers agreed within about 5 cm⁻¹ (root mean square). So small a cell describes the lowest band poorly, and overstates a localised mode's participation ratio.", "columns": ["per cent of the modes", "their mean diffusivity in mm²/s", "per cent of the conductivity at 300 K", "their mean participation ratio at Γ", "per cent of the infrared intensity at Γ, by the Born charges of cell 5"], "by_wavenumber_per_cm": {"0 to 200": [5.8, 1.263, 27.0, 0.28, 1.3], "200 to 400": [16.6, 0.745, 39.6, 0.33, 8.2], "400 to 600": [17.1, 0.502, 20.9, 0.38, 10.9], "600 to 800": [16.4, 0.325, 8.8, 0.35, 21.9], "800 to 1000": [12.4, 0.214, 2.7, 0.22, 17.2], "1000 to 1200": [10.0, 0.134, 0.8, 0.17, 13.2], "1200 to 1400": [10.6, 0.069, 0.2, 0.14, 12.6], "1400 to 1600": [6.5, 0.043, 0.0, 0.1, 11.3], "1600 to 1800": [0.8, 0.008, 0.0, 0.04, 0.9], "1800 to 2000": [0.1, 0.0, 0.0, 0.02, 0.0], "2000 to 2200": [0.1, 0.0, 0.0, 0.01, 0.0], "2200 to 2400": [0.1, 0.0, 0.0, 0.01, 0.1], "2600 to 2800": [0.1, 0.0, 0.0, 0.01, 0.0], "2800 to 3000": [0.9, 0.001, 0.0, 0.01, 0.4], "3000 to 3200": [2.0, 0.001, 0.0, 0.01, 2.1], "3200 to 3400": [0.5, 0.0, 0.0, 0.01, 0.0], "3400 to 3600": [0.1, 0.0, 0.0, 0.01, 0.0]}}, "notes_on_the_results": {"remarks": ["1 of the 6 melts ended with crystallites or stacked layers, and is left out."]}, "run_times": ["r²SCAN+rVV10 relaxation, perturbation theory and Allen–Feldman sums in our DFT code, 4 runs (107 to 110 atoms): 389 to 511 s each on 16 vCPUs (AMD EPYC).", "r²SCAN+rVV10 relaxation, perturbation theory with a field and Allen–Feldman sums in our DFT code (110 atoms): 738 s on 16 vCPUs (AMD EPYC)."]}